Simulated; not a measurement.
{"formula": "ScFe4P2", "space_group": "P4_2/mnm", "property": "phonon spectrum", "method": {"name": "harmonic phonons by finite displacements in r²SCAN", "program": "The DFT code for the forces and phonopy 4.13 for the interpolation, with our own scripts for the force constants and sums", "known_error": "In our tests on crystals that r²SCAN makes magnetic metals, the highest optical frequency at Γ, without any longitudinal shift, was typically 4% from the measured one and at worst 19% (12 crystals), but it gave a stable ferromagnet (hcp Co) a large imaginary mode in two programs."}, "notes": ["The force constants are from frozen waves at 7 distinct wavevectors, on a superlattice that is at least 14 Å across. The softest waves were calculated again with more k-points.", "The electrons are smeared by 0.15 eV, which weakens any anomaly that comes from the Fermi surface.", "The sums over the modes are given whether or not the crystal survives to each temperature, and leave out anharmonicity, thermal expansion, the electrons' part and the spins' part.", "The k-points can move a metal's low modes far: in our tests a denser mesh raised one by half in one metal, and made a large imaginary one real in another.", "An instability that the Fermi surface causes between the calculated wavevectors could be missed, as could a weak one to a uniform strain.", "The Debye temperature is that of a Debye spectrum with the same mean frequency, and can lie far from the usual one, which rests on the sound waves.", "The dispersion's lines are in the reciprocal axes of the conventional cell, and run from Γ up to the wave that doubles the primitive cell. A point with * is interpolated, which is least sure for the lowest branches, and can make a real mode imaginary.", "The remaining notes are on the crystal's structure and ground state.", "r²SCAN puts the magnetic metals Cr, Fe and Co too low in energy beside many of their compounds, so one that has been made can seem unstable, most of all where that element is among its competing phases.", "r²SCAN can give a metal moments that are too large, or that the real one lacks, and can choose the wrong order."], "structure": {"cell": {"a": 7.197, "c": 3.529}, "sites": [["Sc", "2a", 0, 0, 0], ["Fe", "8i", 0.1611, 0.5863, 0], ["P", "4f", 0.2914, 0.2914, 0]], "relaxed_in": "r²SCAN", "starting_structure": "a calculated one from the Materials Project"}, "values": {"has_imaginary_modes": false, "highest_frequency_cm-1": 433, "optical_frequencies_at_gamma_cm-1": [116, 128, 128, 133, 133, 144, 146, 158, 158, 180, 181, 181, 191, 191, 194, 194, 194, 197, 200, 204, 204, 246, 254, 254, 256, 257, 257, 292, 293, 293, 328, 350, 384, 389, 389, 400, 400, 409, 423], "frequencies_at_zone_boundary_cm-1": {"Z": [25, 25, 111, 111, 122, 122, 131, 131, 155, 155, 158, 158, 162, 162, 193, 193, 195, 195, 204, 204, 212, 212, 216, 216, 234, 234, 256, 256, 260, 260, 289, 289, 298, 298, 374, 374, 405, 405, 405, 405, 433, 433], "A": [57, 57, 68, 68, 89, 89, 119, 119, 156, 156, 167, 167, 168, 168, 191, 191, 201, 201, 203, 203, 206, 206, 218, 218, 232, 232, 251, 251, 263, 263, 290, 290, 296, 296, 383, 383, 406, 406, 408, 408, 423, 423], "R": [62, 62, 82, 82, 109, 109, 118, 118, 150, 150, 159, 159, 169, 169, 191, 191, 206, 206, 209, 209, 214, 214, 223, 223, 224, 224, 250, 250, 263, 263, 286, 286, 299, 299, 378, 378, 402, 402, 411, 411, 427, 427], "X": [74, 74, 79, 79, 124, 124, 145, 145, 155, 155, 155, 155, 170, 170, 179, 179, 186, 186, 195, 195, 199, 199, 212, 212, 239, 239, 239, 239, 263, 263, 289, 289, 320, 320, 379, 379, 386, 386, 400, 400, 413, 413], "M": [94, 94, 111, 111, 112, 112, 121, 121, 150, 150, 170, 170, 175, 175, 191, 191, 195, 195, 198, 198, 200, 200, 202, 202, 215, 215, 236, 236, 244, 244, 305, 305, 323, 323, 394, 394, 394, 394, 395, 395, 401, 401]}, "dispersion_cm-1": {"(ζ, 0, 0)": {"ζ = 0": [0, 0, 0, 116, 128, 128, 133, 133, 144, 146, 158, 158, 180, 181, 181, 191, 191, 194, 194, 194, 197, 200, 204, 204, 246, 254, 254, 256, 257, 257, 292, 293, 293, 328, 350, 384, 389, 389, 400, 400, 409, 423], "ζ = 1/4*": [38, 40, 66, 103, 112, 135, 135, 137, 147, 152, 158, 170, 174, 179, 180, 182, 189, 189, 191, 194, 200, 200, 203, 222, 224, 240, 251, 253, 257, 269, 287, 292, 306, 326, 360, 384, 388, 393, 394, 404, 407, 421], "ζ = 1/2": [74, 74, 79, 79, 124, 124, 145, 145, 155, 155, 155, 155, 170, 170, 179, 179, 186, 186, 195, 195, 199, 199, 212, 212, 239, 239, 239, 239, 263, 263, 289, 289, 320, 320, 379, 379, 386, 386, 400, 400, 413, 413]}, "(ζ, ζ, 0)": {"ζ = 0": [0, 0, 0, 116, 128, 128, 133, 133, 144, 146, 158, 158, 180, 181, 181, 191, 191, 194, 194, 194, 197, 200, 204, 204, 246, 254, 254, 256, 257, 257, 292, 293, 293, 328, 350, 384, 389, 389, 400, 400, 409, 423], "ζ = 1/4*": [53, 58, 92, 102, 118, 123, 130, 133, 143, 160, 163, 164, 173, 176, 179, 188, 190, 190, 194, 196, 200, 201, 202, 221, 227, 229, 241, 247, 254, 256, 293, 303, 309, 326, 368, 386, 391, 391, 398, 400, 404, 418], "ζ = 1/2": [94, 94, 111, 111, 112, 112, 121, 121, 150, 150, 170, 170, 175, 175, 191, 191, 195, 195, 198, 198, 200, 200, 202, 202, 215, 215, 236, 236, 244, 244, 305, 305, 323, 323, 394, 394, 394, 394, 395, 395, 401, 401]}, "(0, 0, ζ)": {"ζ = 0": [0, 0, 0, 116, 128, 128, 133, 133, 144, 146, 158, 158, 180, 181, 181, 191, 191, 194, 194, 194, 197, 200, 204, 204, 246, 254, 254, 256, 257, 257, 292, 293, 293, 328, 350, 384, 389, 389, 400, 400, 409, 423], "ζ = 1/4*": [77, 77, 104, 114, 114, 118, 122, 149, 149, 151, 152, 156, 169, 169, 182, 182, 192, 192, 194, 200, 200, 201, 203, 217, 234, 253, 255, 256, 258, 258, 292, 292, 302, 310, 373, 377, 377, 395, 402, 421, 421, 424], "ζ = 1/2": [25, 25, 111, 111, 122, 122, 131, 131, 155, 155, 158, 158, 162, 162, 193, 193, 195, 195, 204, 204, 212, 212, 216, 216, 234, 234, 256, 256, 260, 260, 289, 289, 298, 298, 374, 374, 405, 405, 405, 405, 433, 433]}}, "density_of_states": {"bin_width_cm-1": 25, "percent_of_modes": [0, 1, 3, 4, 7, 7, 11, 12, 14, 8, 5, 5, 4, 0, 1, 8, 9, 1]}, "mean_frequency_cm-1": 230, "mean_frequency_by_element_cm-1": {"Sc": 188, "Fe": 201, "P": 309}, "debye_temperature_of_the_mean_frequency_K": 441, "widest_gap_cm-1": 22, "branch_groups": [{"branches": 30, "range_cm-1": [0, 270], "kinetic_energy_percent": {"Fe": 69, "Sc": 19, "P": 12}}, {"branches": 4, "range_cm-1": [284, 328], "kinetic_energy_percent": {"P": 54, "Fe": 41}}, {"branches": 8, "range_cm-1": [350, 433], "kinetic_energy_percent": {"P": 77, "Fe": 22}}], "zero_point_energy_meV_per_atom": 42.7, "vibrational_free_energy_meV_per_atom": {"50 K": 42, "100 K": 40, "200 K": 27, "298 K": 4, "600 K": -107, "1000 K": -313}, "vibrational_entropy_J_per_K_mol_atoms": {"50 K": 1.7, "100 K": 7.0, "200 K": 18.1, "298 K": 26.5, "600 K": 42.9, "1000 K": 55.4}, "isochoric_heat_capacity_J_per_K_mol_atoms": {"50 K": 4.1, "100 K": 11.9, "200 K": 19.6, "298 K": 22.2, "600 K": 24.2, "1000 K": 24.7}, "isochoric_specific_heat_at_298_K_J_per_g_K": 0.471, "mean_on_site_force_constant_N_per_m": {"Sc": 99, "Fe": 156, "P": 196}, "rms_displacement_along_one_axis_at_298_K_Å": {"Sc": 0.08, "Fe": 0.083, "P": 0.082}, "rms_displacement_along_one_axis_at_0_K_Å": {"Sc": 0.046, "Fe": 0.043, "P": 0.048}, "rms_displacement_by_axis_at_298_K_Å": {"Sc": {"c": 0.075, "perpendicular to c": 0.083}, "Fe": {"c": 0.094, "perpendicular to c": 0.077}, "P": {"c": 0.067, "perpendicular to c": 0.088}}}, "ground_state": {"method": "r²SCAN", "program": "dft", "energy_above_hull_meV_per_atom": 19, "magnetic_order": "ferromagnetic"}, "notes_on_the_results": {"notes": ["The zone's boundary is listed only where a wave doubles the cell. The softest mode there has 87% of its kinetic energy on Fe and 13% on P. Fe moves furthest.", "The forces are those of its calculated ferromagnetic order at 0 K."]}, "run_times": {"this_property": ["r²SCAN single point, 48 runs (spin-polarised): from 20 s (14 atoms, 512 k-points) to 11 min (28 atoms, 768 k-points) on 16 vCPUs, summing to 4.0 h.", "phonopy, phonon spectrum and thermal properties from given force constants (14 atoms): 2 s on 4 vCPUs (Intel Xeon).", "phonopy, phonon density of states from given force constants (14 atoms): 3 s on 4 vCPUs (Intel Xeon).", "phonopy, phonon dispersion from given force constants (14 atoms): 2 s on 4 vCPUs (Intel Xeon).", "Together these used 64 vCPU-hours."]}}